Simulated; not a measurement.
{"title": "Selective deposition: binding and first reactions of GeCl₄ [germanium tetrachloride] on methylated amorphous SiO₂ (a model of SiOCH), with 2.8 Si–CH₃ and 1.4 OH per nm²", "notation": "A star marks what is bound to the surface.", "series": [{"series": "Selective deposition: GeCl₄ [germanium tetrachloride] on each surface", "what_changes": "the surface"}, {"series": "Selective deposition: each precursor on methylated amorphous SiO₂ (a model of SiOCH), with 2.8 Si–CH₃ and 1.4 OH per nm²", "what_changes": "the precursor"}], "method": {"slab": "The slab was cut from a glass that the learned potential PET-MAD-S 1.6 quenched from the melt, and that r²SCAN+rVV10 relaxed to zero stress. Its lower part is held, and the cut bonds there are capped with H or OH. That potential chose which silanols to condense, and CH₃ then took the place of four of the six OH that were left. One OH lies in the open, and the other is sheltered, on a Si that also bears a CH₃. r²SCAN+rVV10 relaxed that, and found none of a learned potential's annealed forms lower. For this record DFT relaxed all but the 34 held atoms of the slab's 109 (Si₂₉C₄H₂₀O₅₆), in a periodic cell of 12.05 by 12.04 Å at 91° (1.45 nm²) that is 30 Å high.", "dft": "Plane-wave PAW DFT, with a cutoff of 540 eV (around which the plane waves fade out), the Γ point alone, Gaussian smearing of 0.01 eV and a dipole correction. Each gas is one molecule in a box, at the same cutoff. Structures were converged on r²SCAN+rVV10's own forces, to 0.03 eV/Å unless a doubt says otherwise, by our optimiser, in which a learned potential only chooses the next point. Each energy is then a single point with a search for lower electronic states, magnetic ones included. The values in HSE06-D3(BJ), optB88-vdW, rev-vdW-DF2 and ωB97M-V are such single points on r²SCAN+rVV10's structures, and not those methods' own minima or saddles.", "search_for_poses": "Poses of the whole molecule were proposed by the learned potential PET-MAD-S 1.6.0 and another learned potential, from 208 starts and by brief heating. DFT relaxed 6 of the lowest. The bound state is the lowest that stayed whole, of those and of the reactions' own starts, and a lower one may exist.", "search_for_reactions": "The sorts of reaction were chosen by rule, from the molecule's groups and the face's sites. Each was searched with the potential PET-MAD (PET-MAD-S 1.6, learned from r²SCAN without spin), with D3(BJ) added, from many docked starts at a few sites of each kind and from the lowest poses, by climbing from half-made bonds and by driving them. A second search with a learned potential proposed further paths. DFT followed the likeliest paths of the likeliest sorts, going by their tops and by how firmly their products are held. A product is its own path's, and a lower one may lie at another site. A saddle has a negative curvature in DFT, and was followed down on both sides. No barrier was searched for between the gas, the bound state and a path's own start. A lower path, or another reaction altogether, may exist.", "warnings": "The optimiser's points go through the program's interface for dynamics, which can warn of a trajectory's energy whenever the search jumps to an unrelated structure. A real change of electronic state at a given structure shows against its single point, and is then listed as a doubt.", "states": "All of these are r²SCAN+rVV10's, unless a key names another method. An atom's number is its place in the cell, and a bonded neighbour is any atom within about 1.3 times the sum of the covalent radii, which at a saddle can be a mere contact. Energies count from the surface before the step, with any arriving gas far away. An imaginary wavenumber is from DFT's curvature along a direction that the optimiser's model gave, so its size is a lower limit. A slab's gap and edges are those of the whole thin slab at its k-points, surface states and underside included, so they aren't the material's own. Where a molecule has no bound empty level, its LUMO is a state of its box. The dipole is the whole cell's, and is positive where its positive end is on top. Lists of vibrations hold the other atoms still, and so can give a smaller imaginary one. Positions are those of the molecule and the atoms that hold it, with the vacuum along +z."}, "known_errors": ["This method's transition states missed our check against measurements: r²SCAN+rVV10 put 18 of 19, mostly of small molecules on silicon and metals, lower against the gas than experiments do, and was off by 0.38 eV on average (76% of their mean size, or 3.7 decades in a rate at 250 °C), and rev-vdW-DF2 by 0.30 eV (59%). A second check judged r²SCAN+rVV10's mean errors by pass marks that we fixed beforehand. Its measurements are mostly of small molecules, and its desorptions mostly of weakly bound ones, near 200 K. The 55 free-energy barriers to desorption from metals were 22% off, mostly too high, which passes, but is no better than guessing one value for all (rev-vdW-DF2 was 30% off, mostly too low, and misses). Without Au and Ag r²SCAN+rVV10's error is 32%, which would miss. The 31 on bare oxides and graphite were 18% off, which passes (rev-vdW-DF2 was 29% off, and misses). The 20 prefactors of desorption were 1.5 decades off, mostly too high, which only just passes, but is no better than guessing one value for all. The 16 free-energy barriers to a first reaction on metals were 26% off, mostly too low, which misses (rev-vdW-DF2 was 26% off, mostly too low, and misses). The 14 free-energy barriers to a layer's decomposition on metals were 51% off, mostly too high, which misses, and is no better than guessing one value for all (rev-vdW-DF2 was 50% off, and misses). The worst was four times too high, in a perfect layer that left its fragments no free site, and 3 more layers gave no value. The 10 chances that a precursor reacts at a collision were 4.2 decades off, too high in 8, which misses, and is no better than guessing one value for all (rev-vdW-DF2 was 4.0 decades off, too high in 8, and misses). About half of those references are our estimates from the dose that saturates a face, whereas the calculation is for its best site. The 12 chances that H₂ or CH₄ reacts at a collision with a metal were 1.6 decades off, too high in 12, which passes (rev-vdW-DF2 was 1.0 decades off, too high in 10, and passes). The 43 full layers' densities were 27% off, which misses. On metals the outcome was right for 42 of 43 molecules that react on heating, and 18 of 27 that leave whole, which misses. Another 5 of its slowest cases hadn't ended. No rate was checked for a precursor of Mo, Ru or Hf, on a native oxide, or for any precursor on a layer.", "In r²SCAN+rVV10, 39 bound states moved by 0.02 eV on average (1% of the binding), and by 0.2 eV at most. The tops of 34 fastest reactions moved by 0.11 eV (11% of the barrier): four were lower by 0.1 to 0.5 eV, and three were higher, the worst by 0.8 and 1.2 eV. Once a slower reaction's top fell by 0.5 eV, which made it the fastest. Both searches share their potentials and their rules for sites, so they can miss the same path.", "Outside the rates, energies are electronic ones, extrapolated to no smearing, with no zero-point, thermal or entropy terms and no spin–orbit coupling. They hold for this slab and coverage, and the slab's size wasn't varied for this case.", "The face is one ideal slab, without steps, defects or impurities other than any that its description names, and it carries one such molecule in each cell.", "These are calculated steps on ideal slabs, and no forecast of whether or where a film grows, even where the methods agree. A rule that we built on such steps called 22 of 50 published cases of selective deposition rightly (44%), where always saying “no selectivity” gets 25.", "The SiOCH slab may not be in its lowest form. "], "doubts": ["This is one patch of 1.5 nm² of one glass, whose sites differ from each other and from other patches'. It has strained small rings, and hollows about 5 Å deep. Its methyls are all on top, where a real low-k film also has them inside, and often pores."], "binding": {"value": {"quantity": "adsorption energy, which is negative where it binds. With its sign turned it's the barrier to desorption, if none lies in the way of adsorption", "eV": {"r²SCAN+rVV10": -0.48, "HSE06-D3(BJ)": -0.61, "optB88-vdW": -0.63, "rev-vdW-DF2": -0.42, "ωB97M-V": -0.52}, "agreement": "The slab's 5 methods with dispersion agree on the sign, and span 0.21 eV, or 44% of r²SCAN+rVV10's value."}, "relaxed_poses_above_the_lowest_in_r²SCAN+rVV10_eV": "0.00, 0.00, 0.00, 0.02, 0.04, 0.10. These are the relaxations' own energies, before any search for a lower magnetic state.", "held_by": "no bond or hydrogen bond, going by distances", "shortest_distances_Å": {"its Cl to the face's H": 2.61}, "states": {"the surface alone": {"bonded_neighbours_Å": {"O73": "Si75 1.61, Si67 1.63", "H107": "O106 0.96"}, "bader_charges_e": {"O73": -1.67, "H107": 0.61}, "gap_eV": {"r²SCAN+rVV10": 6.29, "HSE06-D3(BJ)": 7.33}, "band_edges_from_the_vacuum_eV": {"r²SCAN+rVV10": {"highest_filled": -7.73, "lowest_empty": -1.43}, "HSE06-D3(BJ)": {"highest_filled": -8.57, "lowest_empty": -1.24}}, "dipole_e_Å": -0.13}, "the free molecule": {"bonded_neighbours_Å": {"Ge110": "Cl114 2.11, Cl111 2.11, Cl113 2.11, Cl112 2.11", "Cl111": "Ge110 2.11", "Cl114": "Ge110 2.11"}, "bader_charges_e": {"Ge110": 1.98, "Cl111": -0.49, "Cl114": -0.49}, "homo_lumo_gap_eV": {"r²SCAN+rVV10": 5.29, "HSE06-D3(BJ)": 6.33}}, "the bound molecule": {"bonded_neighbours_Å": {"O73": "Si75 1.61, Si67 1.63", "H107": "O106 0.96", "Ge110": "Cl114 2.10, Cl113 2.11, Cl112 2.12, Cl111 2.13", "Cl111": "Ge110 2.13", "Cl114": "Ge110 2.10"}, "bader_charges_e": {"O73": -1.67, "H107": 0.61, "Ge110": 1.98, "Cl111": -0.51, "Cl114": -0.47, "sum over the atoms from the gas": 0.02}, "gap_eV": {"r²SCAN+rVV10": 4.55, "HSE06-D3(BJ)": 5.77}, "dipole_e_Å": -0.11}}, "vibrations": {"method": "r²SCAN+rVV10, harmonic, with imaginary wavenumbers written as negative", "moving_atoms": "Cl4Ge", "zero_point_energy_less_the_reactants_eV": 0.01, "wavenumbers_per_cm": [461, 448, 431, 385, 171, 168, 167, 130, 127, 52, 43, 33, 28, 22, 18]}, "positions_Å": "Si67 15.40 10.28 13.96; O73 14.32 9.49 14.88; Si75 13.18 8.48 14.34; O106 11.06 12.80 15.82; H107 10.92 13.51 16.45; Ge110 14.18 13.67 17.35; Cl111 12.46 14.45 18.34; Cl112 15.88 14.30 18.44; Cl113 14.28 14.45 15.39; Cl114 14.09 11.57 17.32"}, "reactions": [{"sort": "exchange of its Cl with the face's O–H", "equation": "O–H* + GeCl₄ → O–GeCl₃* + HCl", "reacting_bonds": {"where_the_path's_search_began": "at an OH bonded to one Si, with that group's own hydrogen", "bonds_to_form": ["H107–Cl111", "Ge110–O106"], "bonds_to_break": ["O106–H107", "Ge110–Cl111"]}, "outcome": "One saddle was found on the path.", "clusters": "A value “on a cluster” is the slab's in ωB97M-V, plus the named method's less ωB97M-V's on H4Cl4GeOSi, which is cut from each structure around the reacting atoms, with H on its 3 cut bonds. A gas is its own cluster. Those runs are the DFT code's, all-electron and scalar-relativistic, with the functionals in x2c-TZVPPall with added diffuse functions, and with no counterpoise correction. CCSD(T) is on restricted Hartree–Fock orbitals, with a frozen core and frozen natural orbitals, in x2c-TZVPPall, and MP2 adds the step to x2c-QZVPPall with diffuse functions, without extrapolating. Whatever the cluster leaves out, such as most of a molecule's binding by dispersion, stays the hybrid's. As a test of the cut, the change from r²SCAN+rVV10 to ωB97M-V in the barrier differs by 0.01 eV between cluster and slab, or 1% of that value.", "values": [{"quantity": "barrier, from the bound molecule to the highest saddle", "eV": {"r²SCAN+rVV10": 1.07, "HSE06-D3(BJ)": 1.15, "optB88-vdW": 1.08, "rev-vdW-DF2": 1.05, "ωB97M-V": 1.21}, "agreement": "The slab's 5 methods with dispersion span 0.16 eV, or 15% of r²SCAN+rVV10's value."}, {"quantity": "energy of the highest saddle, from the reactants apart", "eV": {"r²SCAN+rVV10": 0.59, "CCSD(T) on a cluster": 0.75, "HSE06-D3(BJ)": 0.54, "optB88-vdW": 0.46, "rev-vdW-DF2": 0.63, "ωB97M-V": 0.69}, "agreement": "The slab's 5 methods with dispersion agree on the sign, and span 0.23 eV, or 39% of r²SCAN+rVV10's value."}, {"quantity": "reaction energy with all the products on the surface, from the reactants apart", "eV": {"r²SCAN+rVV10": -0.26, "CCSD(T) on a cluster": -0.37, "HSE06-D3(BJ)": -0.36, "optB88-vdW": -0.39, "rev-vdW-DF2": -0.18, "ωB97M-V": -0.31}, "agreement": "The slab's 5 methods with dispersion agree on the sign, and span 0.21 eV, or 81% of r²SCAN+rVV10's value."}, {"quantity": "reaction energy with the by-product in the gas, from the reactants apart", "eV": {"r²SCAN+rVV10": 0.03, "CCSD(T) on a cluster": -0.09, "HSE06-D3(BJ)": -0.05, "optB88-vdW": -0.03, "rev-vdW-DF2": 0.09, "ωB97M-V": -0.02}, "agreement": "The slab's 5 methods with dispersion disagree on the sign, and span 0.14 eV. CCSD(T) on a cluster has the opposite sign to r²SCAN+rVV10."}, {"quantity": "desorption energy of the by-product, which includes the surface's relaxation afterwards, with no barrier searched for", "eV": {"r²SCAN+rVV10": 0.29, "CCSD(T) on a cluster": 0.29, "HSE06-D3(BJ)": 0.31, "optB88-vdW": 0.36, "rev-vdW-DF2": 0.26, "ωB97M-V": 0.29}, "agreement": "The slab's 5 methods with dispersion agree on the sign, and span 0.10 eV, or 34% of r²SCAN+rVV10's value."}], "states": [{"state": "the path's start", "is": "a minimum", "energy_eV": -0.4, "lengths_Å": {"H107–Cl111": 2.42, "Ge110–O106": 4.05, "O106–H107": 0.96, "Ge110–Cl111": 2.13}, "bonded_neighbours_Å": {"O106": "H107 0.96, Si71 1.61", "H107": "O106 0.96", "Ge110": "Cl114 2.11, Cl112 2.11, Cl113 2.11, Cl111 2.13", "Cl111": "Ge110 2.13"}, "bader_charges_e": {"O106": -1.45, "H107": 0.61, "Ge110": 1.98, "Cl111": -0.5, "sum over the atoms from the gas": 0.03}, "gap_eV": {"r²SCAN+rVV10": 4.42, "HSE06-D3(BJ)": 5.65}, "dipole_e_Å": -0.13}, {"state": "the saddle", "is": "a saddle", "energy_eV": 0.59, "lengths_Å": {"H107–Cl111": 1.66, "Ge110–O106": 1.87, "O106–H107": 1.11, "Ge110–Cl111": 2.66}, "angles_deg": {"O106–H107–Cl111": 142, "Ge110–Cl111–H107": 57, "H107–O106–Ge110": 93, "Cl111–Ge110–O106": 68}, "imaginary_wavenumber_per_cm": 203, "bonded_neighbours_Å": {"O106": "H107 1.11, Si71 1.68, Ge110 1.87", "H107": "O106 1.11, Cl111 1.66", "Ge110": "O106 1.87, Cl114 2.11, Cl113 2.11, Cl112 2.17, Cl111 2.66", "Cl111": "H107 1.66, Ge110 2.66"}, "bader_charges_e": {"O106": -1.43, "H107": 0.59, "Ge110": 2.07, "Cl111": -0.61}, "gap_eV": {"r²SCAN+rVV10": 3.79, "HSE06-D3(BJ)": 4.8}, "dipole_e_Å": -0.46}, {"state": "the path's end", "is": "a minimum", "energy_eV": -0.26, "lengths_Å": {"H107–Cl111": 1.29, "Ge110–O106": 1.74, "O106–H107": 2.05, "Ge110–Cl111": 3.94}, "bonded_neighbours_Å": {"O106": "Si71 1.64, Ge110 1.74", "H107": "Cl111 1.29", "Ge110": "O106 1.74, Cl114 2.10, Cl113 2.11, Cl112 2.12", "Cl111": "H107 1.29"}, "bader_charges_e": {"O106": -1.47, "H107": 0.33, "Ge110": 2.14, "Cl111": -0.34}, "gap_eV": {"r²SCAN+rVV10": 4.91, "HSE06-D3(BJ)": 6.04}, "dipole_e_Å": -0.2}, {"state": "the surface after the step", "is": "a minimum", "lengths_Å": {"Ge110–O106": 1.73}, "bonded_neighbours_Å": {"O106": "Si71 1.62, Ge110 1.73", "Ge110": "O106 1.73, Cl114 2.11, Cl113 2.11, Cl112 2.12"}, "bader_charges_e": {"O106": -1.47, "Ge110": 2.14}, "gap_eV": {"r²SCAN+rVV10": 5.01, "HSE06-D3(BJ)": 6.21}, "band_edges_from_the_vacuum_eV": {"r²SCAN+rVV10": {"highest_filled": -7.82, "lowest_empty": -2.81}, "HSE06-D3(BJ)": {"highest_filled": -8.65, "lowest_empty": -2.44}}, "dipole_e_Å": -0.2}, {"state": "the leaving gas", "is": "a molecule of HCl", "lengths_Å": {"H107–Cl111": 1.28}, "bonded_neighbours_Å": {"H107": "Cl111 1.28", "Cl111": "H107 1.28"}, "bader_charges_e": {"H107": 0.29, "Cl111": -0.29}, "homo_lumo_gap_eV": {"r²SCAN+rVV10": 7.77, "HSE06-D3(BJ)": 8.29}}], "vibrations_at_its_top": {"method": "r²SCAN+rVV10, harmonic, with imaginary wavenumbers written as negative", "moving_atoms": "HCl4GeO", "zero_point_energy_less_the_reactants_eV": -0.06, "wavenumbers_per_cm": [1787, 1038, 846, 688, 537, 461, 397, 384, 269, 205, 189, 171, 161, 141, 97, 79, 44, 27, 23, 12, -171]}, "positions_Å": {"the saddle": "Si71 10.28 0.70 14.42; O106 11.32 1.00 15.71; H107 12.33 1.41 15.56; Ge110 11.74 0.32 17.41; Cl111 13.83 1.52 16.28; Cl112 9.77 -0.55 17.66; Cl113 11.77 1.80 18.92; Cl114 12.95 -1.40 17.58", "the surface after the step": "Si71 10.31 0.71 14.47; O106 11.25 0.94 15.78; Ge110 11.35 0.31 17.39; Cl112 9.49 -0.55 17.95; Cl113 11.81 1.92 18.67; Cl114 12.87 -1.15 17.44"}}], "rates": {"about": "Rates are by transition-state theory, from each named method's energies on r²SCAN+rVV10's structures, with a value for each temperature. The spread is the range of the methods' logarithms. rev-vdW-DF2 and optB88-vdW are close kin, so their agreement shows little. Gases are ideal, with their translation, rigid rotation, symmetry number and spin. Calculated vibrations are r²SCAN+rVV10's harmonic ones, of the whole molecule and of the surface's light atoms that it engages. A small imaginary one counts as real, and any under 50 cm⁻¹ is raised to that. Every site is taken to cover 0.2 nm², to match the calculated one, to ignore its neighbours and to trap each molecule that strikes it while it's empty. Desorption follows from that by detailed balance. “At once” marks a constant over kT/h, about 10¹³ s⁻¹, where this theory fails and no spread is given. A reaction's rate is how fast an unreacted site is converted for good, if that were its only reaction. A product can fall back until its by-product leaves, or until a further step uses it up, which is assumed to take a second. Only the time that a site spends unreacted is counted, so a rate can exceed that step's. The rate includes the wait for a molecule, so it can't exceed the collisions, and methods that all reach that limit may still differ on the barrier. Tunnelling, other conformers and a weakly bound molecule's free gliding are left out, so the spread isn't the whole error. These are single steps on an ideal face, and not rates of growth.", "celsius": [150, 250, 350, 450], "gas_pressure_Pa": 10, "log10_collisions_with_a_site_per_second": [4.2, 4.2, 4.2, 4.1], "the_whole_molecule": {"vibrations": "calculated", "entropy_of_adsorption_J_per_mol_K_at_250_C_and_1_bar": -150, "desorption": {"log10_prefactor_per_second_at_250_C": 15.8, "arrhenius_activation_energy_eV_at_250_C": {"r²SCAN+rVV10": 0.37, "rev-vdW-DF2": 0.31, "optB88-vdW": 0.51, "HSE06-D3(BJ)": 0.49, "ωB97M-V": 0.41}, "log10_rate_constant_per_second": {"r²SCAN+rVV10": [11.4, 12.3, 12.8, "at once"], "rev-vdW-DF2": [12.1, 12.8, "at once", "at once"], "optB88-vdW": [9.7, 10.9, 11.7, 12.2], "HSE06-D3(BJ)": [9.9, 11.1, 11.8, 12.3], "ωB97M-V": [11.0, 11.9, 12.5, 12.9], "spread": [2.4, 1.9, null, null]}}, "log10_share_of_sites_taken_if_it_did_not_react": {"r²SCAN+rVV10": [-7.2, -8.1, -8.7, -9.1], "rev-vdW-DF2": [-7.8, -8.6, -9.1, -9.5], "optB88-vdW": [-5.4, -6.7, -7.5, -8.1], "HSE06-D3(BJ)": [-5.7, -6.9, -7.6, -8.2], "ωB97M-V": [-6.7, -7.7, -8.4, -8.8], "spread": [2.4, 1.9, 1.6, 1.4]}}, "reactions": [{"equation": "O–H* + GeCl₄ → O–GeCl₃* + HCl", "vibrations": "calculated", "over_its_transition_state_from_the_bound_molecule": {"log10_prefactor_per_second_at_250_C": 11.3, "arrhenius_activation_energy_eV_at_250_C": {"r²SCAN+rVV10": 0.97, "rev-vdW-DF2": 0.95, "optB88-vdW": 0.98, "HSE06-D3(BJ)": 1.04, "ωB97M-V": 1.11}, "log10_rate_constant_per_second": {"r²SCAN+rVV10": [-0.2, 2.0, 3.5, 4.6], "rev-vdW-DF2": [0.1, 2.2, 3.7, 4.7], "optB88-vdW": [-0.4, 1.9, 3.4, 4.5], "HSE06-D3(BJ)": [-1.1, 1.3, 2.9, 4.0], "ωB97M-V": [-1.9, 0.7, 2.4, 3.6], "spread": [2.0, 1.5, 1.3, 1.1]}}, "log10_reverse_rate_constant_per_second": {"r²SCAN+rVV10": [1.3, 3.2, 4.4, 5.3], "rev-vdW-DF2": [1.8, 3.6, 4.8, 5.6], "optB88-vdW": [1.2, 3.1, 4.4, 5.3], "HSE06-D3(BJ)": [0.6, 2.6, 4.0, 4.9], "ωB97M-V": [-0.5, 1.7, 3.2, 4.3], "spread": [2.3, 1.9, 1.6, 1.3]}, "desorption_of_its_by_product": {"log10_prefactor_per_second_at_250_C": 14.3, "arrhenius_activation_energy_eV_at_250_C": {"r²SCAN+rVV10": 0.2, "rev-vdW-DF2": 0.18, "optB88-vdW": 0.27, "HSE06-D3(BJ)": 0.23, "ωB97M-V": 0.2}, "log10_rate_constant_per_second": {"r²SCAN+rVV10": [11.9, 12.4, 12.7, 12.9], "rev-vdW-DF2": [12.2, 12.6, 12.9, 13.0], "optB88-vdW": [11.0, 11.7, 12.1, 12.4], "HSE06-D3(BJ)": [11.6, 12.1, 12.5, 12.7], "ωB97M-V": [11.9, 12.4, 12.7, 12.9], "spread": [1.2, 0.9, 0.8, 0.6]}}, "log10_chance_that_a_colliding_molecule_reacts_before_it_leaves": {"r²SCAN+rVV10": [-11.6, -10.3, -9.3, -8.6], "rev-vdW-DF2": [-12.0, -10.6, -9.6, -8.9], "optB88-vdW": [-10.1, -9.0, -8.3, -7.7], "HSE06-D3(BJ)": [-11.0, -9.8, -8.9, -8.3], "ωB97M-V": [-12.8, -11.2, -10.1, -9.3], "spread": [2.7, 2.2, 1.8, 1.6]}, "log10_rate_per_site_per_second": {"r²SCAN+rVV10": [-7.4, -6.1, -5.2, -4.5], "rev-vdW-DF2": [-7.8, -6.4, -5.5, -4.7], "optB88-vdW": [-5.8, -4.8, -4.1, -3.6], "HSE06-D3(BJ)": [-6.8, -5.6, -4.8, -4.1], "ωB97M-V": [-8.6, -7.0, -6.0, -5.2], "spread": [2.8, 2.2, 1.9, 1.6]}}]}, "run_times": ["placing of the adsorbate's starts, by geometry alone: 3 s on 4 vCPUs (AMD EPYC).", "relaxations with a learned potential, and not DFT, 2 runs (114 atoms): 1 to 57 s each on one shared H100.", "anneals by molecular dynamics, and relaxations with a learned potential, and not DFT, 2 runs (112 to 114 atoms): 29 to 55 s each on one shared H100.", "search for poses with the learned potential PET-MAD-S 1.6.0 and D3 (114 atoms): 1,234 s on 16 vCPUs (Intel Xeon).", "r²SCAN+rVV10 relaxation, with the learned potential PET-MAD choosing the steps, 11 runs (109 to 114 atoms): 37 to 202 s each on 16 vCPUs (AMD EPYC, Intel Xeon).", "r²SCAN+rVV10 single point, with a search for lower electronic states, 9 runs (109 to 114 atoms): 43 to 188 s each on 16 vCPUs (AMD EPYC, Intel Xeon).", "r²SCAN+rVV10 relaxation of a molecule in the DFT code, with the learned potential PET-MAD choosing the steps, 2 runs (2 to 5 atoms): 35 to 48 s each on 8 vCPUs (Intel Xeon).", "r²SCAN+rVV10 single point of a molecule in the DFT code, with a search for lower electronic states, 2 runs (2 to 5 atoms): 23 to 33 s each on 8 vCPUs (Intel Xeon).", "search for the step's paths with the learned potential PET-MAD and D3(BJ) (114 atoms): 1,618 s on 16 vCPUs (AMD EPYC).", "first guesses at the step's saddles with the learned potential PET-MAD and D3(BJ) (114 atoms): 516 s on 16 vCPUs (AMD EPYC).", "searches for saddles and their ends with a learned potential, and not DFT, 3 runs (114 atoms): 24 to 107 s each on one shared H100.", "turning groups about their bonds, with no energies: 3 s on 4 vCPUs (AMD EPYC).", "checks of the proposed structures with the learned potential PET-MAD and D3(BJ) (114 atoms): 96 s on 8 vCPUs (Intel Xeon).", "r²SCAN+rVV10 search for saddles and their ends in the DFT code, with the learned potential PET-MAD choosing the steps (114 atoms): 530 s on 32 vCPUs (AMD EPYC).", "rev-vdW-DF2 single point of a molecule in the DFT code, with a search for lower electronic states, 2 runs (2 to 5 atoms): 28 to 48 s each on 8 vCPUs (Intel Xeon).", "optB88-vdW single point of a molecule in the DFT code, with a search for lower electronic states, 2 runs (2 to 5 atoms): 20 to 26 s each on 8 vCPUs (AMD EPYC, Intel Xeon).", "HSE06-D3(BJ) single point of a molecule in the DFT code, with a search for lower electronic states, 2 runs (2 to 5 atoms): 24 to 26 s each on 8 vCPUs (AMD EPYC, Intel Xeon).", "ωB97M-V single point of a molecule in the DFT code, with a search for lower electronic states, 2 runs (2 to 5 atoms): 43 to 297 s each on 8 vCPUs (Intel Xeon).", "rev-vdW-DF2 single point, with a search for lower electronic states, 2 runs (109 to 114 atoms): 36 to 130 s each on 16 vCPUs (AMD EPYC, Intel Xeon).", "optB88-vdW single point, with a search for lower electronic states, 2 runs (109 to 114 atoms): 33 to 41 s each on 16 vCPUs (AMD EPYC).", "HSE06-D3(BJ) single point, with a search for lower electronic states (109 atoms): 15 s on one H200.", "ωB97M-V single point, with a search for lower electronic states (109 atoms): 31 s on one H200.", "rev-vdW-DF2 single points on 4 structures in the DFT code, with a search for lower electronic states (114 atoms): 157 s on 16 vCPUs (AMD EPYC).", "optB88-vdW single points on 4 structures in the DFT code, with a search for lower electronic states (114 atoms): 168 s on 16 vCPUs (AMD EPYC).", "HSE06-D3(BJ) single points on 4 structures in the DFT code, with a search for lower electronic states (114 atoms): 927 s on 16 vCPUs (AMD EPYC).", "ωB97M-V single points on 4 structures in the DFT code, with a search for lower electronic states (114 atoms): 2,285 s on 16 vCPUs (AMD EPYC).", "r²SCAN+rVV10 force constants by finite differences in the DFT code, 5 runs (109 to 114 atoms): 136 to 471 s each on 16 vCPUs (AMD EPYC, Intel Xeon).", "r²SCAN+rVV10 force constants by finite differences in the DFT code, 2 runs (2 to 5 atoms): 37 to 491 s each on 8 vCPUs (AMD EPYC, Intel Xeon).", "HSE06-D3(BJ) single point, with a search for lower electronic states (114 atoms): 774 s on 16 vCPUs (Intel Xeon).", "ωB97M-V single point, with a search for lower electronic states (114 atoms): 2,030 s on 16 vCPUs (Intel Xeon).", "single points of a molecule or a capped cluster in HSE06-D3(BJ), ωB97M-V, r²SCAN+rVV10, in a triple-zeta basis, in the DFT code, 7 runs (2 to 11 atoms): 4 to 22 s each on 8 vCPUs (AMD EPYC, Intel Xeon).", "CCSD(T) of a molecule or a capped cluster in a triple-zeta basis, with MP2 in a quadruple-zeta one, in the DFT code, 2 runs (2 to 6 atoms): 6 to 8 s each on 8 vCPUs (AMD EPYC, Intel Xeon).", "CCSD(T) of a molecule or a capped cluster in a triple-zeta basis, with MP2 in a quadruple-zeta one, in the DFT code, 5 runs (5 to 11 atoms): 15 to 161 s each on 16 vCPUs (AMD EPYC, Intel Xeon)."]}